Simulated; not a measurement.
{"formula": "PtO2(O2)", "space_group": "C2/m", "property": "electric field gradients and quadrupole couplings", "method": {"name": "r²SCAN+rVV10", "program": "dft", "known_error": "In our tests on 74 crystals, none a known magnet or with a U, 83 quadrupole couplings lay typically 10% from the measured ones, but small ones can be far off, and in four salts with nearly degenerate d orbitals Fe's Mössbauer splittings were mostly 1.6 to 3 times too large."}, "notes": ["The gradients are for atoms at rest. Vzz is the tensor's principal value of largest size. A coupling is the size of eQVzz/h, for the isotope's tabulated quadrupole moment Q (Stone, IAEA, INDC(NDS)-0833, 2021). A site's number counts its element's sites in the structure's order.", "Spin–orbit coupling is left out, which can move the gradients at and beside Pt. In our tests it moved some heavy elements' by next to nothing, and Bi's in Bi₂Se₃ by over half.", "The gradients are those of the magnetic state, whose order, uneven filling of the orbitals or slight distortion can give a site a gradient or an asymmetry that the structure's symmetry forbids. Where it makes a site's atoms differ, the largest is given. An NQR line leaves out the hyperfine field of that order, which would split it.", "The remaining notes are on the crystal's structure and ground state.", "Where the moments lie on non-metals, the gap in r²SCAN+rVV10 can be far narrower than a hybrid functional's.", "r²SCAN+rVV10 can choose the wrong magnetic order, or give one to a crystal that really has none."], "caution": "The crystal's structure or ground state is in some doubt; see the notes after the results.", "values": {"sites": {"Pt": {"Vzz_1e21_V_per_m2": null}, "O1": {"Vzz_1e21_V_per_m2": 14.3, "asymmetry": 0.02, "Vzz_axis": "towards a neighbouring O", "isotope": "17O", "quadrupole_coupling_size_MHz": 8.84, "highest_NQR_line_MHz": 2.65}, "O2": {"Vzz_1e21_V_per_m2": -8.24, "asymmetry": 0.02, "Vzz_axis": "at 62° to its shortest bond (to Pt)", "isotope": "17O", "quadrupole_coupling_size_MHz": 5.1, "highest_NQR_line_MHz": 1.53}}}, "structure": {"cell": {"a": 5.393, "b": 3.108, "c": 8.549, "beta": 113.76}, "sites": [["Pt", "2a", 0, 0, 0], ["O", "4i", 0.0699, 0, 0.5751], ["O", "4i", 0.4098, 0, 0.12]], "relaxed_in": "r²SCAN+rVV10", "starting_structure": "a calculated one from the Alexandria database"}, "ground_state": {"method": "r²SCAN+rVV10", "program": "dft", "energy_above_hull_meV_per_atom": 56, "magnetic_order": "antiferromagnetic"}, "notes_on_the_results": {"notes": ["In 10²¹ V/m², Vzz comes out as −1.07 (asymmetry 0.31) at Pt. That isn't given as a value, since it's what is left of large parts that cancel, on which our codes have disagreed.", "By Löwdin's projections, O1's p orbital along the axis of Vzz holds 1.17 electrons, and the two across it 1.49 each on average; O2's p orbital along the axis of Vzz holds 1.73 electrons, and the two across it 1.54 each on average. These counts move charge from anions to cations, so they compare only between sites with like neighbours, and to about 0.03 electron. In our tests such counts followed large changes of a gradient, but not always those of about 10%.", "The remaining notes are on the crystal's structure and ground state.", "In its magnetic order, a distortion strains the crystal by up to 1.1% and shifts atoms by up to 0.06 Å, which is averaged out in the structure that is given."]}, "run_times": {"this_property": ["r²SCAN+rVV10 single point with electric field gradients (10 atoms, 288 k-points, spin-polarised): 38 s on 16 vCPUs (AMD EPYC).", "r²SCAN+rVV10 single point (10 atoms, 288 k-points, spin-polarised): 31 s on 16 vCPUs (AMD EPYC).", "Together these used 18 vCPU-minutes."]}}